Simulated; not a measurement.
{"formula": "C17H11FN4O3S2", "space_group": "P-1", "property": "orbital make-up of the electronic states", "method": {"name": "r²SCAN+rVV10, with Löwdin's projections of the states", "program": "our DFT code", "known_error": "In our tests on 61 crystals, our DFT code and VASP agreed within 0.05 eV on a centre and 1 point on a share nine times in ten, but another choice of orbitals often changes a share by 10 to 60% of itself, and typically moves a centre by 0.1 eV, or by 0.3 for an early metal's d and 0.7 for a metal's p."}, "notes": ["Our DFT code projects the states on free atoms' orbitals, made orthogonal by Löwdin's method, and our own script averages over energy, so counts and shares are approximate.", "A shell's centre is the mean energy of the middle 80% of its filled states, over all its element's atoms, and its marks are the means around their 10% and 90% points. Its count includes its share of the bonds, so a formally empty shell has one too.", "Energies are from the valence-band top, and states are counted down to −12 eV. A shell may have gaps between its marks, so its centre is a mean and needn't be a level. Weight in a distant band can pull a mark far out, and the centre too.", "The shares of the highest filled and the lowest empty state are means over any states that are degenerate with them. Those within 0.3 eV can differ, since a flatter band nearby can outweigh that state.", "The rest of the states lies in shells that aren't named, such as most elements' outer s, or in no orbital, as between the atoms."], "caution": "Some of these results are doubtful; see the notes after them.", "values": {"filled_shells": {"C 2p": {"electrons_per_atom": 2.7, "centre_eV": -5.21, "lower_mark_eV": -9.8, "upper_mark_eV": -1.2}, "H 1s": {"electrons_per_atom": 0.7, "centre_eV": -5.94, "lower_mark_eV": -10.0, "upper_mark_eV": -3.1}, "O 2p": {"electrons_per_atom": 4.4, "centre_eV": -3.72, "lower_mark_eV": -8.2, "upper_mark_eV": -1.4}, "N 2p": {"electrons_per_atom": 3.0, "centre_eV": -5.37, "lower_mark_eV": -10.3, "upper_mark_eV": -1.1}, "S 3p": {"electrons_per_atom": 3.9, "centre_eV": -3.1, "lower_mark_eV": -7.2, "upper_mark_eV": -0.1}, "F 2p": {"electrons_per_atom": 5.2, "centre_eV": -5.76, "lower_mark_eV": -8.9, "upper_mark_eV": -3.0}}, "shares_within_0.3_eV_of_the_valence_band_top_percent": {"S 3p": 64, "C 2p": 25, "H 1s": 5, "N 2p": 2, "F 2p": 2, "O 2p": 1, "the rest": 2}, "shares_within_0.3_eV_of_the_conduction_band_bottom_percent": {"C 2p": 36, "O 2p": 33, "N 2p": 24, "S 3p": 3, "the rest": 3}, "shares_of_the_highest_filled_state_percent": {"S 3p": 63, "C 2p": 25, "H 1s": 5, "N 2p": 4, "F 2p": 1, "the rest": 2}, "shares_of_the_lowest_empty_state_percent": {"C 2p": 39, "O 2p": 32, "N 2p": 22, "S 3p": 3, "the rest": 3}}, "structure": {"cell": {"a": 7.116, "b": 8.556, "c": 15.122, "alpha": 69.86, "beta": 86.28, "gamma": 72.41}, "sites": [["C", "2i", 0.0184, 0.169, 0.3413], ["C", "2i", 0.0012, 0.8444, 0.8602], ["C", "2i", 0.0753, 0.6643, 0.9038], ["C", "2i", 0.0722, 0.9544, 0.8893], ["C", "2i", 0.1687, 0.0749, 0.2111], ["C", "2i", 0.2153, 0.5941, 0.9777], ["C", "2i", 0.2109, 0.8865, 0.9639], ["C", "2i", 0.2142, 0.7979, 0.542], ["C", "2i", 0.2767, 0.7075, 1.0076], ["C", "2i", 0.3138, 0.2374, 0.2791], ["C", "2i", 0.3026, 0.6665, 0.4149], ["C", "2i", 0.3554, 0.2289, 0.6129], ["C", "2i", 0.3435, 0.7569, 0.4693], ["C", "2i", 0.3995, 0.3199, 0.6652], ["C", "2i", 0.4729, 0.2003, 0.2126], ["C", "2i", 0.4315, 0.6271, 0.3475], ["C", "2i", 0.484, 0.1918, 0.5455], ["H", "2i", 0.025, 0.577, 0.8803], ["H", "2i", 0.0177, 0.0945, 0.8546], ["H", "2i", 0.1762, 0.9396, 0.2508], ["H", "2i", 0.1699, 0.6261, 0.4245], ["H", "2i", 0.2238, 0.1873, 0.6256], ["H", "2i", 0.2743, 0.4542, 1.012], ["H", "2i", 0.2645, 0.9703, 0.9888], ["H", "2i", 0.403, 0.5548, 0.3064], ["H", "2i", 0.3884, 0.8745, 0.7463], ["H", "2i", 0.4499, 0.1253, 0.5025], ["H", "2i", 0.4914, 0.3232, 0.1647], ["O", "2i", 0.111, 0.3188, 0.7441], ["O", "2i", 0.2984, 0.4506, 0.7775], ["O", "2i", 0.3136, 0.3183, 0.3313], ["N", "2i", 0.1099, 0.9162, 0.653], ["N", "2i", 0.1645, 0.166, 0.2775], ["N", "2i", 0.261, 0.365, 0.7343], ["N", "2i", 0.2418, 0.8965, 0.5865], ["S", "2i", 0.0118, 0.7208, 0.5794], ["S", "2i", 0.4029, 0.0786, 0.1502], ["F", "2i", 0.4053, 0.6411, 0.0825]], "relaxed_in": "r²SCAN+rVV10", "starting_structure": "a measured one from the Crystallography Open Database"}, "ground_state": {"method": "r²SCAN+rVV10", "program": "our DFT code", "energy_above_hull_meV_per_atom": 365, "magnetic_order": "none"}, "notes_on_the_results": {"notes": ["What a shell has below the lowest energy that is counted, as in the 2s bands of N, O and F, is left out, so its count can be short. That limit may run through a band here, so the marks and centres of N 2p may depend on it.", "The remaining notes are on the crystal's structure and ground state.", "Its volume ends 6% smaller and its cell's b ends 6% shorter than in the measured structure from which it began. The calculation leaves out thermal and zero-point expansion.", "In our tests on crystals of molecules, so narrow a gap in r²SCAN+rVV10 was typically 25 to 40% narrower than HSE06's, which may itself be too narrow."]}, "run_times": {"this_property": ["Our DFT code, r²SCAN+rVV10 single point with density of states (76 atoms, 48 k-points, 224-point k-mesh for the density of states): 5.9 min on 16 vCPUs (Intel Xeon)."]}}